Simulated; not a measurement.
{"formula": "Ba3Zn2In2Ge4", "space_group": "P-3m1", "property": "plasma frequency and Fermi velocity", "method": {"name": "r²SCAN", "program": "The DFT code and BoltzTraP2 26.3.1", "known_error": "In our tests on 28 metals, its plasma frequencies missed the measured ones by 13% in the median and were mostly too high, most of all in the magnets Fe and FeSn, at 1.7 and 2.6 times the measured."}, "notes": ["BoltzTraP2 interpolated the bands from 13760 irreducible k-points. The sums over the Fermi surface are at 300 K, without spin–orbit coupling. The plasma frequency is Drude's, unscreened. All electrons are taken to have one mean free path λ, which isn't calculated. Correlations that make electrons heavier are left out."], "caution": "Some of these results are doubtful; see the notes after them.", "structure": {"cell": {"a": 4.495, "c": 17.621}, "sites": [["Ba", "1a", 0, 0, 0], ["Ba", "2c", 0, 0, 0.2736], ["Zn", "2d", "1/3", "2/3", 0.1378], ["In", "2d", "1/3", "2/3", 0.5597], ["Ge", "2d", "1/3", "2/3", 0.3938], ["Ge", "2d", "1/3", "2/3", 0.8634]], "relaxed_in": "r²SCAN", "starting_structure": "a calculated one from the Alexandria database"}, "values": {"plasma_frequency_eV": 1.13, "rms_fermi_velocity_1e5_m_per_s": 4.16, "resistivity_times_mean_free_path_1e-16_ohm_m2": 183, "lowest_plasma_frequency_eV": 0.57, "highest_plasma_frequency_eV": 1.33, "resistivity_times_mean_free_path_along_best_axis_1e-16_ohm_m2": 143, "resistivity_times_mean_free_path_along_worst_axis_1e-16_ohm_m2": 414}, "ground_state": {"method": "r²SCAN", "program": "dft", "energy_above_hull_meV_per_atom": 32, "magnetic_order": "none"}, "notes_on_the_results": {"notes": ["The plasma frequency is 1.33 eV in the ab plane and 0.57 along c, with a root mean square of 1.13. On their own k-mesh, these sums have 0.079 states per eV and atom at the Fermi level.", "The resistivity times λ is 143 × 10⁻¹⁶ Ω m² in the ab plane and 414 along c, with a harmonic mean of 183.", "In this method it has few carriers, whose number rests on a slight overlap of the bands, so these figures are only rough."]}, "run_times": {"this_property": ["r²SCAN single point with band energies, 19 runs (11 atoms, 225 k-points): from 10 s (bands at 38 k-points) to 1.8 min (bands at 2,294 k-points) on 16 vCPUs, summing to 17 min.", "BoltzTraP2, band interpolation and Boltzmann transport, 5 runs (11 atoms, 9 bands): from 3 s (38 irreducible k-points) to 17 s (1,554 irreducible k-points) on 4 vCPUs (AMD EPYC), summing to 32 s.", "BoltzTraP2, band interpolation and Boltzmann transport, 2 runs (11 atoms, 9 bands): 79 s (4,196 irreducible k-points) and 16 min (13,760 irreducible k-points) on 32 vCPUs (AMD EPYC).", "Together these used 14 vCPU-hours."]}}